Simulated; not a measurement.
{"material": "amorphous Ta₅₂Zr₄₈ oxide", "family": "amorphous high-κ oxides", "design": {"base": "Ta", "second": "Zr", "second_percent": 48, "third": null, "third_percent": 0, "fourth": null, "fourth_percent": 0, "nitrogen": 0}, "nominal_atomic_percent": {"O": 69.33, "Ta": 15.95, "Zr": 14.72}, "method": "One cell of this glass, which learned potentials quenched from the melt and DFT then relaxed. One cell's values scatter about the glass's. Springs kept the hot anions from pairing. So fast a quench leaves more disorder than a real glass has, and the composition may really crystallise or unmix. VASP then calculated the cells in r²SCAN+rVV10 at one k-point, without spin. A cell counts as relaxed if no force is over 0.15 eV/Å. A learned potential proposes how the ions follow a strain or a field, and directions in which it slides are pinned. That can leave one cell's modulus a fifth too high. The moduli are Voigt's averages, an upper bound. Neighbours are counted within 1.32 times the cation's usual distance to its three nearest anions, and their means are over the cations. The mean bond length averages each kind of bond's median. The formation energy is from the elements' crystals and molecules, whose runs had their own cutoff and k-meshes, with no correction. The electrons' responses are plain r²SCAN's. The spectrum is of independent electrons on a finer mesh, with the empty bands raised by HSE06's shift. Tauc's line is fitted where α is 30,000 to 200,000 per cm, and no gap is given where it ends well below the cells' lowest transitions. The index is at 633 nm, from ε∞ in a finite field, with that spectrum's dispersion.", "check_against_measurements": {"summary": "Against measurements on dense films and bulk glasses of oxides and oxynitrides, this method's mean error, and its root-mean-square error in a change, were: density 1% low and 5% (45 cases); Young's modulus 18% low and 21% (29 cases); index 1% high and 3% (34 cases); dielectric constant κ 3% low and 37% (76 cases); Tauc gap 13% low and 23% (31 cases, and 1 with no value). Over amorphous materials of all sorts, they were 1% high and 2% for 50 bond lengths, and 1% high and 13% for 53 coordination numbers. No formation energy or thermal conductivity was compared.", "properties": {"density": {"bar": "met", "least_change_taken_as_resolved": "12%"}, "Young's modulus": {"bar": "missed, with an error in a change of 21% (23% among films), against a bar of 11% and 64% for predicting no change", "least_change_taken_as_resolved": "26%"}, "refractive index": {"bar": "missed, with an error in a change of 4.1% among films, against a bar of 3.5% and 19% for predicting no change", "least_change_taken_as_resolved": "7%"}, "dielectric constant κ": {"bar": "missed, with an error in a change of 37% (45% among films), against a bar of 15% and 90% for predicting no change", "least_change_taken_as_resolved": "57%"}, "Tauc gap": {"bar": "missed, with an error in a change of 23%, against a bar of 9% and 39% for predicting no change", "least_change_taken_as_resolved": "26%"}, "mean bond length": {"bar": "missed, with an error in a change of 2.7% among films, against a bar of 2% and 22% for predicting no change", "least_change_taken_as_resolved": "4%"}, "mean coordination number": {"bar": "missed, with an error in a change of 13% (15% among films), against a bar of 10% and 69% for predicting no change", "least_change_taken_as_resolved": "17%"}}}, "known_limit": "In the comparison with measurements, five of nine films with much La or Zr had a calculated κ of 1.6 to 1.8 times the measured one, though two of LaLuO₃ had a third too little. So a rise in κ that comes from adding either may not be real.", "atoms_in_the_cell": {"O": 70, "Ta": 16, "Zr": 15}, "density_g_per_cm3": 6.887, "youngs_modulus_gpa": 110.338, "mean_coordination": 6.226, "mean_bond_length_angstrom": 2.049, "formation_energy_ev_per_atom": -3.318, "static_dielectric_constant": 21.119, "refractive_index": 2.162, "tauc_gap_ev": 4.788, "bulk_modulus_gpa": 105.87, "shear_modulus_gpa": 41.596, "electronic_dielectric_constant": 4.498, "hse06_gap_between_levels_at_gamma_ev": 4.654, "failures": [], "structure_from_the_learned_potential": {"cubic_cell_side_angstrom": 10.973, "positions_angstrom": {"O": [[9.957, 1.606, 3.898], [9.332, 3.077, 6.694], [4.349, 2.089, 6.601], [2.248, 10.195, 0.906], [5.362, 5.045, 0.694], [3.767, 4.572, 8.664], [8.354, 9.59, 5.582], [4.464, 8.091, 1.053], [5.487, 2.585, 1.232], [10.899, 3.359, 0.055], [0.043, 7.874, 5.585], [7.09, 9.406, 9.348], [1.872, 8.244, 2.622], [4.4, 1.689, 4.183], [4.693, 9.665, 9.773], [1.768, 4.008, 2.292], [7.658, 0.834, 4.807], [7.519, 1.486, 8.264], [6.6, 2.976, 3.676], [3.565, 6.103, 2.761], [5.126, 4.92, 6.159], [0.813, 4.764, 5.844], [8.372, 3.086, 0.808], [2.173, 6.827, 0.121], [7.175, 0.616, 10.677], [9.744, 10.755, 1.919], [6.912, 3.058, 6.195], [6.198, 3.899, 9.088], [1.652, 0.632, 5.905], [5.374, 7.875, 3.704], [10.007, 0.625, 10.574], [2.629, 7.051, 7.988], [2.413, 10.911, 3.572], [0.613, 6.061, 3.506], [0.934, 2.321, 8.03], [10.852, 5.739, 0.899], [5.521, 7.32, 6.165], [6.291, 5.633, 3.271], [3.23, 9.225, 5.625], [2.952, 4.484, 0.046], [7.608, 0.791, 2.364], [0.9, 1.333, 1.821], [10.94, 8.746, 0.655], [5.599, 10.396, 6.701], [1.222, 10.94, 9.802], [7.525, 9.309, 3.286], [9.691, 7.518, 2.786], [4.558, 10.902, 1.406], [4.064, 4.268, 4.196], [2.901, 2.014, 10.916], [8.193, 5.503, 1.331], [1.518, 2.675, 4.377], [4.876, 1.388, 9.575], [7.43, 5.288, 7.429], [0.831, 5.12, 9.003], [4.559, 6.734, 9.819], [2.971, 6.443, 5.174], [6.781, 7.043, 8.924], [9.818, 5.859, 6.977], [9.112, 4.487, 4.075], [3.03, 0.136, 8.038], [5.041, 10.321, 4.028], [9.139, 8.384, 7.727], [10.575, 10.321, 4.604], [9.172, 3.922, 9.151], [7.01, 7.953, 0.801], [8.069, 7.071, 4.724], [9.286, 6.34, 9.905], [10.227, 0.188, 7.263], [0.93, 9.375, 7.392]], "Ta": [[0.916, 0.994, 4.102], [10.107, 9.47, 6.445], [0.332, 10.58, 0.644], [9.491, 4.764, 0.078], [8.541, 1.132, 0.689], [1.505, 2.931, 0.895], [8.766, 10.709, 3.802], [8.623, 6.661, 8.218], [1.144, 0.452, 7.867], [4.807, 6.233, 4.602], [5.931, 8.23, 10.294], [3.863, 6.292, 0.978], [0.395, 7.294, 1.92], [2.47, 5.838, 9.401], [7.748, 3.283, 7.993], [5.18, 3.097, 5.316]], "Zr": [[3.323, 0.071, 10.253], [5.454, 5.706, 8.034], [6.302, 9.042, 5.222], [5.599, 1.03, 2.676], [7.567, 7.306, 2.709], [9.881, 6.214, 4.791], [0.011, 4.022, 7.486], [2.012, 4.718, 4.189], [6.721, 4.128, 1.955], [3.53, 9.481, 2.525], [1.994, 7.939, 6.304], [4.609, 3.265, 10.387], [3.794, 0.21, 5.693], [8.522, 2.768, 4.814], [6.165, 0.036, 8.684]]}}, "structure_relaxed_by_dft": {"cubic_cell_side_angstrom": 10.908, "positions_angstrom": {"O": [[9.877, 1.604, 3.867], [9.296, 3.054, 6.647], [4.287, 2.088, 6.588], [2.258, 10.076, 0.94], [5.354, 5.012, 0.627], [3.754, 4.575, 8.601], [8.29, 9.569, 5.547], [4.516, 8.021, 1.058], [5.468, 2.56, 1.217], [10.789, 3.329, 10.896], [10.881, 7.839, 5.531], [7.067, 9.263, 9.098], [1.851, 8.187, 2.705], [4.335, 1.684, 4.141], [4.724, 9.602, 9.717], [1.698, 3.979, 2.266], [7.534, 0.845, 4.751], [7.548, 1.509, 8.33], [6.532, 2.995, 3.664], [3.497, 6.059, 2.724], [5.111, 4.884, 6.084], [1.108, 4.618, 5.994], [8.277, 3.096, 0.654], [2.19, 6.828, 0.096], [7.128, 0.435, 10.652], [9.681, 10.675, 1.898], [6.846, 2.967, 6.179], [6.147, 3.88, 8.981], [1.615, 0.646, 5.893], [5.243, 7.88, 3.68], [9.972, 0.577, 10.48], [2.62, 7.043, 7.897], [2.414, 10.83, 3.566], [0.524, 6.011, 3.608], [0.942, 2.269, 8.123], [10.854, 5.669, 1.004], [5.447, 7.281, 6.167], [6.198, 5.649, 3.173], [3.199, 9.163, 5.547], [2.918, 4.465, 0.04], [7.637, 0.919, 2.349], [0.887, 1.314, 1.794], [10.876, 8.64, 0.697], [5.576, 10.356, 6.656], [1.256, 10.792, 9.766], [7.423, 9.321, 3.227], [9.568, 7.493, 2.821], [4.555, 10.808, 1.428], [4.019, 4.24, 4.139], [2.885, 1.989, 10.848], [8.144, 5.513, 1.333], [1.49, 2.645, 4.306], [4.873, 1.365, 9.526], [7.384, 5.274, 7.27], [0.796, 5.133, 8.985], [4.55, 6.74, 9.721], [2.946, 6.411, 5.117], [6.858, 6.834, 9.003], [9.829, 5.774, 6.853], [8.957, 4.506, 4.027], [3.035, 0.093, 7.981], [5.025, 10.285, 4.03], [9.08, 8.196, 7.66], [10.504, 10.269, 4.6], [9.066, 4.21, 9.012], [7.07, 8.03, 0.76], [7.85, 7.124, 4.705], [9.378, 6.46, 9.968], [10.141, 0.172, 7.29], [0.919, 9.295, 7.344]], "Ta": [[0.905, 0.954, 4.061], [10.003, 9.388, 6.454], [0.359, 10.478, 0.651], [9.46, 4.82, 0.087], [8.498, 1.122, 0.625], [1.472, 2.928, 0.846], [8.708, 10.669, 3.767], [8.667, 6.459, 8.233], [1.141, 0.414, 7.847], [4.756, 6.192, 4.551], [5.957, 8.168, 10.196], [3.859, 6.244, 0.948], [0.374, 7.247, 2.005], [2.456, 5.842, 9.314], [7.683, 3.292, 7.913], [5.114, 3.068, 5.276]], "Zr": [[3.341, 0.039, 10.238], [5.43, 5.741, 7.928], [6.269, 8.978, 5.211], [5.606, 1.011, 2.69], [7.461, 7.317, 2.633], [9.656, 6.245, 4.774], [0.069, 3.958, 7.473], [1.979, 4.671, 4.173], [6.693, 4.1, 1.915], [3.571, 9.373, 2.585], [1.943, 7.879, 6.208], [4.579, 3.238, 10.294], [3.75, 0.21, 5.683], [8.451, 2.753, 4.778], [6.167, 0.032, 8.608]]}}, "run_times": ["melt and quench on the learned potential PET-MAD-S 1.6 (with VASP's single points, to correct its pressure), 5 runs (101 atoms): 7,690 to 8,690 s each on 4 vCPUs (AMD EPYC).", "r²SCAN+rVV10 relaxation in VASP, 6 runs (98 to 101 atoms): 321 to 1,819 s each on 16 vCPUs (AMD EPYC, Intel Xeon).", "r²SCAN response to a field in VASP, 4 runs (98 to 101 atoms): 997 to 5,003 s each on 16 vCPUs (AMD EPYC, Intel Xeon).", "r²SCAN+rVV10 force constants in VASP, 4 runs (98 to 101 atoms): 647 to 770 s each on 16 vCPUs (AMD EPYC).", "r²SCAN+rVV10 elastic constants in VASP, 6 runs (98 to 101 atoms): 708 to 1,692 s each on 16 vCPUs (AMD EPYC, Intel Xeon).", "HSE06 levels in VASP, 4 runs (98 to 101 atoms): 183 to 299 s each on 16 vCPUs (AMD EPYC, Intel Xeon).", "r²SCAN optical spectrum in VASP, 4 runs (98 to 101 atoms): 492 to 1,170 s each on 16 vCPUs (AMD EPYC).", "melt and quench on the learned potential PET-MAD-S 1.6 (98 atoms): 4,471 s on 4 vCPUs (Intel Xeon)."]}